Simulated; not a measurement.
{"formula": "V2FePt2", "space_group": "C2/m", "property": "magnetocrystalline anisotropy and orbital moments", "method": {"name": "r²SCAN with spin–orbit coupling, in the projected form, by second variation, summed by tetrahedra, without the spins' canting", "program": "dft", "known_error": "On 20 ferromagnetic metals in our tests, given their measured structures and orders, it had the measured easy direction for 16 and the anisotropy constant within a factor of two for 10, but another order can reverse its sign. r²SCAN has no unique form for spins that can tilt. On 60 random magnets with small cells, in the DFT code but with smearing, older PAW data and coarser k-meshes, the spin–orbit part in its multicollinear form, which we trust less, differed from the projected form's by a median of 21%, and had the other sign for 6."}, "notes": ["With so heavy an element, second variation can be a third off a self-consistent result.", "The anisotropy is for 0 K, and includes the dipolar energy. We haven't tested the orbital moments against measurements.", "The remaining notes are on the crystal's structure and ground state.", "r²SCAN puts the magnetic metals Cr, Fe and Co too low in energy beside many of their compounds, so one that has been made can seem unstable, most of all where that element is among its competing phases.", "r²SCAN can give a metal moments that are too large, or that the real one lacks, and can choose the wrong order."], "structure": {"cell": {"a": 8.454, "b": 3.831, "c": 5.964, "beta": 133.24}, "sites": [["V", "4i", 0.413, 0, 0.2122], ["Fe", "2a", 0, 0, 0], ["Pt", "4i", 0.2081, 0, 0.622]], "relaxed_in": "r²SCAN", "starting_structure": "a calculated one from the Alexandria database"}, "values": {"anisotropy_constant_MJ_per_m3": 2.42, "anisotropy_energy_meV_per_magnetic_atom": 0.35, "easy_axis": "[0.34 0 1]", "hard_axis": "[1 0 0.43]", "direction_is_clear_of_the_k_point_error": true, "spin_magnetisation_T": 0.08, "orbital_moments_μB": {"spins along [0.34 0 1]": {"V": -0.005, "Fe": 0.052, "Pt": 0.035}, "spins along b": {"V": 0.012, "Fe": 0.058, "Pt": 0.023}}}, "ground_state": {"method": "r²SCAN", "program": "dft", "energy_above_hull_meV_per_atom": 129, "magnetic_order": "ferrimagnetic"}, "notes_on_the_results": {"notes": ["In the calculated order, spins are opposed in all of the Fe–V pairs at 2.66 Å and in all at 2.78 Å. The real crystal's pattern can be another.", "Spin–orbit coupling is added to the collinear state by second variation. In r²SCAN the spin moments within atomic spheres are V 1.47, Fe −2.89, Pt −0.05 μB. The magnetic atoms are taken to be those of V and Fe.", "The easiest direction is [0.34 0 1]. Spins along b cost 0.354 meV per magnetic atom more, and along [1 0 0.43], the hardest, 1.407. The barrier between the first two is K = 2.42 MJ/m³, to within about 0.08 from the k-points and how they are summed.", "In meV per magnetic atom, the energy along b less that along [0.34 0 1] is made of +0.345 from spin–orbit coupling in second variation with smearing, +0.000 from removing the smearing and +0.009 from the dipolar fields between the atoms (without a sample's shape). Half the change in each element's spin–orbit energy is V +0.056, Fe +0.008, Pt +0.230. That splits what two elements cause together equally between them, and would add up to the first part if second order were exact.", "Orbital moments are means over a site's atoms, projected on orthogonalised (Löwdin) atomic orbitals, in second variation, and positive where parallel to the atom's spin.", "The anisotropy field 2|K|/M would be 75.4 T and the hardness 21.62, but no field, magnetic hardness or energy product is given as a value where μ₀M is under 0.2 T.", "The dipolar part is summed over the spin density of the run without spin–orbit coupling. It leaves out each atom's field on itself, taking an atom to be all the points that lie nearest to it.", "In its projected form, r²SCAN sees the spin density only along the direction that is being tested, so a tilt of the spins away from that direction has no exchange field. Symmetry lets the spins cant when they lie along some of these directions. The projected form leaves out the energy of that canting, which can exceed the whole anisotropy, and reverse its sign.", "The finest k-mesh has 16,200 points. The directions' energies are summed on it by tetrahedra, which have no smearing but converge more slowly with the k-mesh. The density, the spin and orbital moments and the elements' shares have a Gaussian smearing of 0.1 eV. The PAW data and the cutoff, of 627 eV, are the defaults of the DFT code."]}, "run_times": {"this_property": ["r²SCAN single point (5 atoms, 600 k-points, spin-polarised): 67 s on 4 vCPUs (Intel Xeon).", "NumPy and SciPy, dipolar sum over the spin density: 8 s on 4 vCPUs (Intel Xeon).", "r²SCAN single point with force-theorem magnetic anisotropy, continued from the converged state, 2 runs (5 atoms, 600 k-points, spin-polarised): 8.8 min (4,800-point k-mesh for the non-self-consistent bands) and 20 min (16,200-point k-mesh for the non-self-consistent bands) on 4 vCPUs (Intel Xeon).", "Together these used 2.0 vCPU-hours."]}}